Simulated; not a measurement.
{"material": "amorphous Ti₈₀Bi₂₀ oxide", "nominal_atomic_percent": {"Bi": 6.9, "O": 65.52, "Ti": 27.59}, "how_its_cells_were_made": "The learned potential PET-MAD-S 1.6 cooled 6 melts of about 100 atoms (starting temperature 2700 to 3300 K) at 60 to 72 K/ps, with its pressure corrected to DFT's, to 45% of their starting temperature, and then to 300 K in a few ps. VASP, in r²SCAN+rVV10 without spin, then relaxed each glass's atoms and volume at 0 K. Springs kept the hot anions from pairing. So fast a quench leaves more disorder than a real glass has, and the composition may really crystallise or unmix.", "cell": "Number 1 of 6. One cell's values scatter about the glass's.", "atoms_in_the_cell": {"Bi": 6, "O": 63, "Ti": 27}, "structure": {"method": "A learned potential's quench, last relaxed in r²SCAN+rVV10 by our DFT code.", "cubic_cell_side_angstrom": 10.493, "positions_angstrom": {"Bi": [[7.39, 9.96, 7.41], [1.24, 9.55, 3.26], [6.61, 1.96, 0.84], [10.01, 4.5, 0.39], [7.07, 6.25, 5.55], [4.8, 3.89, 3.36]], "O": [[1.76, 5.45, 7.79], [8.09, 5.2, 1.98], [0.13, 7.22, 7.09], [2.95, 3.11, 6.8], [8.08, 0.04, 1.63], [3.28, 3.11, 1.81], [4.47, 8.84, 8.57], [10.28, 4.37, 3.14], [6.42, 0.16, 9.5], [9.67, 8.52, 3.27], [2.18, 7.52, 9.67], [8.34, 5.32, 7.07], [1.98, 8.32, 1.46], [0.74, 1.62, 5.47], [5.34, 10.06, 5.97], [3.72, 6.02, 0.51], [6.01, 6.44, 9.73], [9.47, 0.55, 7.07], [5.86, 10.03, 3.08], [6.12, 2.16, 3.0], [8.83, 2.87, 4.97], [1.07, 1.46, 8.16], [0.69, 2.41, 1.55], [4.88, 8.66, 0.63], [8.02, 7.31, 0.75], [4.1, 8.08, 3.63], [1.65, 9.31, 8.09], [2.28, 3.6, 4.25], [0.0, 6.51, 1.57], [2.51, 5.89, 2.99], [8.27, 8.38, 5.87], [7.28, 8.07, 3.08], [10.16, 3.72, 8.57], [2.46, 1.0, 3.19], [5.76, 4.47, 7.17], [0.25, 9.44, 5.52], [5.68, 6.41, 2.13], [1.64, 4.9, 0.32], [0.73, 10.45, 1.34], [0.23, 4.66, 5.84], [4.62, 1.11, 0.78], [4.0, 3.77, 8.97], [7.54, 4.34, 9.9], [2.66, 0.04, 10.38], [7.77, 8.2, 8.46], [2.32, 2.56, 10.14], [8.58, 2.64, 2.13], [7.89, 2.43, 7.87], [6.87, 4.53, 4.27], [2.66, 0.28, 6.06], [3.84, 5.57, 5.48], [3.06, 8.08, 6.29], [3.9, 6.43, 8.09], [7.63, 0.44, 4.76], [9.83, 0.52, 3.44], [5.49, 4.04, 1.04], [1.18, 6.91, 4.7], [9.82, 6.12, 9.33], [4.45, 2.03, 4.84], [9.36, 1.51, 10.16], [4.05, 0.8, 8.26], [8.91, 6.31, 4.36], [10.13, 9.03, 9.91]], "Ti": [[1.43, 9.2, 10.28], [6.62, 5.53, 0.74], [8.08, 9.78, 3.22], [10.42, 5.3, 7.5], [0.97, 0.04, 6.89], [4.76, 10.3, 9.97], [9.66, 1.97, 8.47], [2.87, 2.19, 8.38], [3.92, 4.73, 7.26], [8.49, 3.92, 3.45], [9.79, 1.25, 1.51], [1.04, 4.95, 4.24], [3.92, 9.74, 6.99], [4.45, 7.24, 9.71], [2.01, 6.48, 1.34], [3.08, 7.01, 4.68], [8.94, 7.69, 9.69], [7.34, 4.12, 8.09], [2.55, 1.94, 4.85], [8.89, 6.96, 2.42], [9.46, 1.27, 5.14], [9.91, 7.79, 5.42], [5.45, 8.18, 2.38], [2.33, 1.5, 1.25], [2.06, 7.3, 7.82], [5.81, 0.8, 4.31], [3.38, 4.09, 0.25]]}}, "density": {"method": "The volume that VASP's r²SCAN+rVV10 gave after the learned potential's quench.", "known_error": "It was 4% from the measured density (root mean square) in 45 oxide glasses and dense films.", "g_per_cm3": 5.11}, "thermal_conductivity": {"method": "Calculated by the harmonic theory of Allen and Feldman, in r²SCAN+rVV10 without spin, by our plane-wave PAW DFT code. That relaxed the cell's atoms again at its volume, to 0.003 eV/Å, and found its force constants by perturbation theory, at 500 eV and Γ. They were interpolated to 4×4×4 wavevectors, with the long-ranged forces of the Born charges. A mode's diffusivity sums its couplings to the others by the heat flux, and we gave that sum's delta function a Gaussian's standard deviation of 1.2 meV, which is four spacings of the lower half of the modes. The modes have Bose–Einstein statistics, and the structure is frozen at every temperature. Anharmonicity, the long free paths of sound waves, any electrons' heat and a film's interfaces are left out.", "known_error": "It usually reads low, and it failed its check on films. For about 55 bulk oxide glasses at room temperature, it gave a median 0.8 of the measured value, and 0.65 to 1.1 for eight in ten. About a quarter of those were measured as diffusivities, which we multiplied by our own heat capacities. For 19 oxide and nitride films the median was 0.8 too, but that range was 0.5 to 1.6, and it predicted the changes between one laboratory's films no better than assuming none. In–Zn and In–Ga–Zn oxides read 0.45 to 0.75, and no oxide of Hf or Zr could be checked. Other temperatures are nearly unchecked, and the cold values can be much lower still, as Si₃N₄'s was at 100 K.", "at_300_k_w_per_m_k": 1.0, "along_x_y_and_z_at_300_k_w_per_m_k": [0.988, 1.06, 0.959], "by_temperature_w_per_m_k": {"100 K": 0.431, "150 K": 0.65, "200 K": 0.809, "250 K": 0.922, "300 K": 1.0, "400 K": 1.1, "500 K": 1.16, "600 K": 1.19}}, "dielectric_response": {"method": "Perturbation theory in r²SCAN+rVV10 by our DFT code, on a shifted 2×2×2 mesh, with the ions' part from the harmonic modes at Γ. One soft mode can dominate that part in a cell.", "known_error": "These weren't themselves checked against measurements. In 356 oxide cells both constants were a median 2% above those of a method in VASP, whose static constant erred by about 25% against measured oxides. That one was 1.6 to 1.8 times too high for five of nine films with much La or Zr, and only 0.4 to 0.6 of the four highest measured constants, those of Nb₂O₅, SrTa₂O₆, LaLuO₃ and a bismuth borate.", "electronic_dielectric_constant": 5.65, "static_dielectric_constant": 37.7, "mean_born_charges_e": {"Bi": 4.76, "O": -2.72, "Ti": 5.28}}, "run_times": ["r²SCAN+rVV10 relaxation, perturbation theory with a field and Allen–Feldman sums in our DFT code (96 atoms): 489 s on 16 vCPUs (AMD EPYC)."]}